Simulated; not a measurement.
{"formula": "CrN", "space_group": "Fm-3m", "property": "the elastic constants, and the bulk, shear and Young's moduli", "method": {"name": "small strains, starting from the crystal as relaxed in PBE+U (U = 2.8 eV on Cr)", "program": "our DFT code", "run_in": "PBE+U", "as_run": ["Our DFT code strained the relaxed crystal, in PBE+U."], "in_general": "The cell is strained slightly along each independent direction, its atoms are relaxed, and the elastic constants are read from the stresses, in the ground state's own method and magnetic order. The moduli are Hill's means for a dense polycrystal at 0 K. They say how a perfect crystal gives at first, and nothing of when it yields or breaks. Our DFT code, VASP or ABINIT gives the forces and stresses, and our own scripts fit the constants to them. Outside our DFT code they also relax the atoms, and they correct VASP's stress for its cutoff."}, "notes": ["Our DFT code strained the relaxed crystal, in PBE+U."], "values": {"bulk_modulus_in_GPa": 240, "shear_modulus_in_GPa": 175, "Young's_modulus_in_GPa": 423}, "structure": {"cell": {"a": 4.203}, "sites": [["Cr", "4a", 0, 0, 0], ["N", "4b", 0.5, 0.5, 0.5]], "relaxed_in": "PBE+U (U = 2.8 eV on Cr)", "starting_structure": "a measured one from the Crystallography Open Database"}, "notes_on_the_results": {"notes": ["Elastic constants in GPa (atoms relaxed under strains of about 1%, averaged over magnetic domains): C₁₁ = 533, C₁₂ = 93.1, C₄₄ = 150.", "A polycrystal, by Hill's mean: bulk modulus 240 GPa, shear modulus 175 GPa, Young's modulus 423 GPa, Poisson's ratio 0.21."]}, "run_times": {"this_calculation": ["Our DFT code, PBE+U relaxation in a fixed cell for the elastic constants, 4 runs (4 atoms, 1,372 k-points, spin-polarised, 1 step): 3 to 7 s each on 16 vCPUs, summing to 19 s.", "Our DFT code, PBE+U relaxation in a fixed cell for the elastic constants (4 atoms, 1,372 k-points, spin-polarised, 1 step): 7 s on 4 vCPUs (Intel Xeon).", "Together these used 5.5 vCPU-minutes."]}}